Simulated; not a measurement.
{"formula": "Ge4TeSe3", "space_group": "Pmn2_1", "property": "Seebeck coefficient against doping and temperature", "of": {"carriers": "electrons"}, "method": {"name": "Boltzmann equation at a constant relaxation time, on r²SCAN's bands with spin–orbit coupling and without rVV10", "program": "The DFT code and BoltzTraP2 26.3.1", "known_error": "In our tests on 18 doped crystals with gaps under 1 eV in r²SCAN, it missed 76 measured coefficients by 24 μV/K in the median, and nine in ten by under 100. Our checks add no k-points between the lines that a note describes, so a value can occasionally be off by several times what they show, above all where many bands cross near an edge, as in a supercell."}, "notes": ["The undoped values hang on the gap, and the coefficient above all on the assumption that electrons and holes have the same relaxation time. At 300 K they hold only for a perfect crystal, since a real one's defects can outnumber so few carriers.", "Each mass is that of one parabolic band with as many electrons and the same conductivity or Seebeck coefficient. Those are of the electrons alone, and count the undoped crystal's own among them.", "The values without an axis are for grains of all orientations side by side.", "While one sign of carrier conducts, the coefficient depends on how the relaxation time changes with energy, and not on its length. The second set of values has scattering in proportion to the density of states, which in doped crystals missed measurements by more, nearly always falling short, and sometimes had the wrong sign.", "Doping only moves the Fermi level in the static crystal's bands, which is crude at 10²¹ per cm³. Phonon drag and polarons are left out, and whether the crystal can be so doped or so heated isn't calculated.", "The remaining notes are on the crystal's structure and ground state.", "Without spin–orbit coupling, a narrow gap in r²SCAN+rVV10 of a compound of Sb, Te, Hg or Tl can be too wide as well as too narrow."], "caution": "Some of these results are doubtful; see the notes after them.", "structure": {"cell": {"a": 11.43, "b": 5.817, "c": 5.823}, "sites": [["Ge", "2a", 0, 0.2087, 0], ["Ge", "2a", 0, 0.7597, 0.4687], ["Ge", "4b", 0.2452, 0.712, 0.9689], ["Te", "2a", 0, 0.2449, 0.5223], ["Se", "2a", 0, 0.7632, 0.0276], ["Se", "4b", 0.2495, 0.2698, 0.0242]], "relaxed_in": "r²SCAN+rVV10", "starting_structure": "a calculated one from the Alexandria database"}, "values": {"net_doping_per_cm3": [1e+18, 1e+19, 1e+20, 1e+21], "seebeck_coefficient_microvolt_per_K": {"300 K": [-469, -279, -126, -56], "600 K": [-544, -400, -221, -106], "900 K": [25, -377, -295, -150]}, "seebeck_coefficient_with_scattering_by_density_of_states_microvolt_per_K": {"300 K": [-397, -207, -74, -9], "600 K": [-463, -309, -134, -27], "900 K": [-18, -297, -187, -56]}, "seebeck_coefficient_by_axis_microvolt_per_K": {"a": {"300 K": [-483, -290, -126, -51], "600 K": [-538, -397, -213, -98], "900 K": [70, -355, -283, -141]}, "b": {"300 K": [-483, -291, -134, -67], "600 K": [-525, -418, -239, -124], "900 K": [96, -366, -318, -168]}, "c": {"300 K": [-437, -249, -118, -52], "600 K": [-572, -392, -222, -101], "900 K": [-256, -438, -294, -145]}}, "conductivity_over_relaxation_time_1e18_per_ohm_m_s": {"300 K": [0.064, 0.63, 6.0, 54], "600 K": [0.063, 0.6, 5.9, 53], "900 K": [0.37, 0.66, 5.6, 51]}, "conductivity_over_relaxation_time_by_axis_1e18_per_ohm_m_s": {"a": {"300 K": [0.097, 0.98, 10, 78], "600 K": [0.1, 0.96, 9.4, 75], "900 K": [0.61, 1.0, 8.5, 72]}, "b": {"300 K": [0.038, 0.38, 3.9, 44], "600 K": [0.043, 0.4, 4.1, 44], "900 K": [0.33, 0.5, 4.2, 44]}, "c": {"300 K": [0.057, 0.54, 4.1, 41], "600 K": [0.046, 0.44, 4.2, 39], "900 K": [0.18, 0.45, 4.0, 37]}}, "undoped_seebeck_coefficient_microvolt_per_K": {"300 K": 534, "600 K": 221, "900 K": 118}, "undoped_seebeck_coefficient_with_scattering_by_density_of_states_microvolt_per_K": {"300 K": 531, "600 K": 142, "900 K": 56}, "undoped_seebeck_coefficient_by_axis_microvolt_per_K": {"a": {"300 K": 578, "600 K": 242, "900 K": 161}, "b": {"300 K": 866, "600 K": 382, "900 K": 182}, "c": {"300 K": -755, "600 K": -291, "900 K": -176}}, "undoped_conductivity_over_relaxation_time_1e18_per_ohm_m_s": {"300 K": 1.6e-05, "600 K": 0.024, "900 K": 0.38}, "undoped_conductivity_over_relaxation_time_by_axis_1e18_per_ohm_m_s": {"a": {"300 K": 2.6e-05, "600 K": 0.039, "900 K": 0.62}, "b": {"300 K": 1.7e-05, "600 K": 0.023, "900 K": 0.34}, "c": {"300 K": 5.3e-06, "600 K": 0.009, "900 K": 0.16}}, "undoped_carriers_of_each_sign_per_cm3": {"300 K": 74000000000000.0, "600 K": 1.4e+17, "900 K": 2.7e+18}, "fermi_level_above_the_conduction_band_bottom_eV": {"300 K": [-0.07, -0.01, 0.08, 0.29], "600 K": [-0.21, -0.09, 0.05, 0.27], "900 K": [-0.29, -0.2, -0.01, 0.24]}, "conductivity_mass_in_electron_masses": {"300 K": [0.44, 0.45, 0.47, 0.52], "600 K": [0.47, 0.47, 0.48, 0.53], "900 K": [0.5, 0.5, 0.51, 0.56]}, "seebeck_mass_in_electron_masses": {"300 K": [0.83, 0.86, 1.0, 1.9], "600 K": [1.1, 1.1, 1.2, 1.9], "900 K": [1.4, 1.4, 1.5, 2.0]}, "highest_power_factor_over_relaxation_time_1e10_W_per_m_K2_s": {"300 K": 17, "600 K": 59, "900 K": 110}, "doping_at_that_power_factor_per_cm3": {"300 K": 1e+21, "600 K": 1e+21, "900 K": 1e+21}, "seebeck_coefficient_at_that_power_factor_microvolt_per_K": {"300 K": -56, "600 K": -106, "900 K": -150}, "with_a_coefficient_of_at_least_100_microvolt_per_K": {"highest_power_factor_over_relaxation_time_1e10_W_per_m_K2_s": {"300 K": 10}, "doping_at_that_power_factor_per_cm3": {"300 K": 2e+20}, "seebeck_coefficient_at_that_power_factor_microvolt_per_K": {"300 K": -102}}, "gap_of_these_bands_eV": 0.64}, "ground_state": {"method": "r²SCAN+rVV10", "program": "dft", "energy_above_hull_meV_per_atom": 69, "magnetic_order": "none"}, "notes_on_the_results": {"notes": ["The undoped crystal's own electrons and holes change the coefficient by 10 μV/K or more up to 10¹⁸ per cm³ at 600 K and up to 10¹⁹ at 900 K, and the second set's often at heavier doping and lower temperature too. Those values, of which some even have their sign reversed, hang on the gap, and on giving electrons and holes the same relaxation time. r²SCAN usually makes a gap too narrow. HSE06 gives these bands a gap of 0.81 eV.", "The bands have a gap of 0.64 eV, against a gap of 0.69 eV without spin–orbit coupling.", "Within 0.3 eV of their bottom, the conduction bands have minima at a point near k = (0.03, 0.5, 0.47) (one valley) and at a point near k = (0, 0.44, 0.5) (2 valleys, 0.15 eV higher). Here k is in the reciprocal axes of the conventional cell. Valleys with a barrier of under 15 meV between them count as one. Where two bands cross, the interpolation can make the crossing look like a valley.", "The sums count the calculated bands' states within 1.2 eV of the band edges, with BoltzTraP2's limit on the Fermi function's argument (fd._FD_XMAX) set to 60. For the second set, our script finds the mean squared velocity at each energy in bins of 0.005 meV, on up to eight randomly shifted k-meshes.", "BoltzTraP2 interpolated the bands from 2,510 k-points that symmetry leaves distinct, and misses further points near the edges by about 2 meV. The crystal's lattice planes lie up to 11.4 Å apart, so each k-point near a band edge was put on a line of 16 across the zone, at right angles to those planes. As a check, the sums were repeated with lines of half as many, and with a Fourier series that is smoother from one line to the next, each time with other random shifts. That changes the given tables of Seebeck coefficients and conductivities by 5% or less, with a coefficient's size taken as at least 86 μV/K and at most 500.", "The highest power factor is sought among the dopings of 10¹⁷ to 10²¹ per cm³ that give the coefficient the carriers' own sign, and leave the Fermi level within 0.5 eV of the gap. At 300, 600 and 900 K it is still rising at one of those limits. At 300 K its coefficient is under 100 μV/K in size, so the carriers' own conduction of heat would leave a poor thermoelectric."]}, "run_times": {"this_property": ["r²SCAN single point, 2 runs (16 atoms): 22 s (24 k-points) and 40 s (100 k-points) on 4 vCPUs (Intel Xeon 6975P-C).", "r²SCAN single point with band energies, 5 runs (16 atoms, 64 k-points): from 28 s (bands at 30 k-points) to 87 s (bands at 78 k-points) on 4 vCPUs, summing to 5.2 min.", "r²SCAN+SOC single point with band energies, 6 runs (16 atoms, 48 k-points): from 50 s (bands at 27 k-points) to 3.4 min (bands at 156 k-points) on 16 vCPUs (AMD EPYC), summing to 15 min.", "r²SCAN+SOC single point with band energies, 12 runs (16 atoms, 48 k-points): from 3.0 min to 7.3 min (both of those: bands at 153 k-points) on 16 vCPUs (Intel Xeon), summing to 48 min.", "BoltzTraP2, band interpolation and Boltzmann transport, 3 runs (16 atoms, 44 bands): from 94 s (2,510 irreducible k-points) to 1.8 min (1,755 irreducible k-points) on 4 vCPUs (Intel Xeon), summing to 5.1 min.", "BoltzTraP2, band interpolation and search for valleys (16 atoms, 44 bands, 674 irreducible k-points): 17 s on 4 vCPUs (AMD EPYC).", "Together these used 18 vCPU-hours."]}}